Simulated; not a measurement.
{"series": "C at the asymmetric 61.9° boundary (1 -5 5)/(-7 -1 1) (Σ17) of Mo (bcc)", "what_changes": "the coverage", "about": "These values are gathered from the members' own records, and the series may have further members that aren't given here. A pair of members is compared in the methods that have both. The methods disagree on it if two put it in opposite orders, each by more than any stated margin, and it's otherwise too close to tell if one is within that margin. Signs are counted likewise. A percentage is null where the mean size is within the margin. Agreement between methods doesn't show that they're right.", "quantities": [{"quantity": "the added specific resistance at 300 K, in fΩ m²", "methods_and_checks": ["Plane-wave DFT, of one flat boundary in a small repeat, which r²SCAN relaxed from learned potentials' proposals. Clean, it has about 0.95 fΩ m² in r²SCAN. A resistance is from the Landauer transmission, and leaves out the perfect crystals' ballistic one. We found no usable measurement of what a known amount of an impurity adds to a boundary's resistance. On elemental metals' clean boundaries this method missed its lab check, as in earlier studies, since real polycrystals resisted up to several times as much. These energies haven't been compared with measurements."], "members": [{"member": "1.41 per nm²", "r²SCAN": 0.112, "PBEsol": 0.112, "LAK": 0.111}, {"member": "2.82 per nm²", "r²SCAN": 0.157, "PBEsol": 0.154, "LAK": 0.161}, {"member": "5.64 per nm²", "note": "Fewer than two of the independent searches ended on a form that r²SCAN puts within 0.03 J/m² of this one, so a lower one may well exist.", "r²SCAN": 0.35, "PBEsol": 0.336, "LAK": 0.357}], "agreement": {"margin": 0.02, "all methods": {"on_each_member's_sign": {"agree": 3, "disagree": 0}, "on_each_pair's_order": {"agree": 3, "disagree": 0}}, "PBEsol against r²SCAN": {"on_each_member's_sign": {"agree": 3, "disagree": 0}, "on_each_pair's_order": {"agree": 3, "disagree": 0}, "mean_difference": -0.00567, "mean_absolute_difference_as_percent_of_the_mean_size": 2.7, "mean_absolute_difference_in_changes_between_members_as_percent_of_their_mean_size": 5.9}, "LAK against r²SCAN": {"on_each_member's_sign": {"agree": 3, "disagree": 0}, "on_each_pair's_order": {"agree": 3, "disagree": 0}, "mean_difference": 0.00333, "mean_absolute_difference_as_percent_of_the_mean_size": 1.9, "mean_absolute_difference_in_changes_between_members_as_percent_of_their_mean_size": 3.4}}}, {"quantity": "the segregation energy from the bulk, in eV for each guest, which favours the boundary if negative", "methods_and_checks": ["Plane-wave DFT, of one flat boundary in a small repeat, which r²SCAN relaxed from learned potentials' proposals. Clean, it has about 0.95 fΩ m² in r²SCAN. A resistance is from the Landauer transmission, and leaves out the perfect crystals' ballistic one. We found no usable measurement of what a known amount of an impurity adds to a boundary's resistance. On elemental metals' clean boundaries this method missed its lab check, as in earlier studies, since real polycrystals resisted up to several times as much. These energies haven't been compared with measurements."], "members": [{"member": "1.41 per nm²", "r²SCAN": -2.41, "PBEsol": -2.44, "RPBE": -2.21}, {"member": "2.82 per nm²", "r²SCAN": -2.28, "PBEsol": -2.32, "RPBE": -2.07}, {"member": "5.64 per nm²", "note": "Fewer than two of the independent searches ended on a form that r²SCAN puts within 0.03 J/m² of this one, so a lower one may well exist.", "r²SCAN": -2.07, "PBEsol": -2.11, "RPBE": -1.88}], "agreement": {"margin": 0.1, "all methods": {"on_each_member's_sign": {"agree": 3, "disagree": 0}, "on_each_pair's_order": {"agree": 3, "disagree": 0}}, "PBEsol against r²SCAN": {"on_each_member's_sign": {"agree": 3, "disagree": 0}, "on_each_pair's_order": {"agree": 3, "disagree": 0}, "mean_difference": -0.0367, "mean_absolute_difference_as_percent_of_the_mean_size": 1.6, "mean_absolute_difference_in_changes_between_members_as_percent_of_their_mean_size": 2.9}, "RPBE against r²SCAN": {"on_each_member's_sign": {"agree": 3, "disagree": 0}, "on_each_pair's_order": {"agree": 3, "disagree": 0}, "mean_difference": 0.2, "mean_absolute_difference_as_percent_of_the_mean_size": 8.9, "mean_absolute_difference_in_changes_between_members_as_percent_of_their_mean_size": 5.9}}}]}